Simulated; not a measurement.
{"formula": "TaMoPt6", "space_group": "Pmm2", "property": "relaxed structure and formation energy", "method": {"name": "r²SCAN", "program": "our DFT code", "known_error": "On alloys and other crystals with few anions or none in our tests, it missed measured formation enthalpies by 0.05 eV per atom and volumes by 1.5% on average. Its competing phases and elements may have used any of our builds. Put on one zero, their energies agreed within 0.13 meV per atom in nine of ten, but about one magnetic run in fifty ended in another state."}, "notes": ["A learned potential took the relaxation's first steps, and DFT finished it. No distortion of lower symmetry was looked for, except any that an order of spins or orbitals brings, so the crystal may be unstable against one.", "The values with spin–orbit coupling rest on a further run, with no atom moved. All the others leave it out. In our tests on six compounds, our DFT code and VASP differed by 0.01 eV per atom on average in the coupling's effect on the formation energy.", "The hull is built from a list of measured and predicted phases of these elements, in the same method. Most of those were relaxed by a learned potential and then loosely by DFT, which in a few left the potential's cell as it was.", "In our tests the cohesive energies of 22 transition metals missed by 0.4 eV per atom on average, and a compound carries its elements' errors in proportion.", "The states at the Fermi level are averaged over about 0.1 eV.", "A label such as Pt1 counts that element's sites, in the structure's order.", "The formation energy is relative to bcc Ta, bcc Mo and fcc Pt.", "Our list of phases has no other structure of this formula, so none was compared."], "structure": {"cell": {"a": 4.577, "b": 5.522, "c": 4.873}, "sites": [["Ta", "1a", 0, 0, 0], ["Mo", "1d", 0.5, 0.5, 0.3208], ["Pt", "1b", 0, 0.5, 0.0128], ["Pt", "1c", 0.5, 0, 0.3166], ["Pt", "2g", 0, 0.253, 0.4968], ["Pt", "2h", 0.5, 0.2523, 0.8239]], "relaxed_in": "r²SCAN", "before_relaxation": {"source": "a guess, made by putting other elements into another crystal's structure, and relaxing or resizing it with learned potentials", "space_group": "Pmm2", "cell": {"a": 4.562, "b": 5.555, "c": 4.877}, "sites": [["Ta", "1a", 0, 0, 0], ["Mo", "1d", 0.5, 0.5, 0.3259], ["Pt", "1b", 0, 0.5, 0.0141], ["Pt", "1c", 0.5, 0, 0.3204], ["Pt", "2g", 0, 0.2515, 0.4979], ["Pt", "2h", 0.5, 0.2529, 0.8269]]}}, "values": {"formation_energy_eV_per_atom": -0.539, "energy_above_hull_meV_per_atom": 13, "cohesive_energy_eV_per_atom": 6.5, "band_gap_eV": 0.0, "states_at_fermi_level_per_eV_per_atom": 0.51, "unenhanced_sommerfeld_coefficient_mJ_per_K2_per_mol_of_atoms": 1.21, "density_g_per_cm3": 19.52, "volume_Å3_per_atom": 15.39, "magnetic_order": "none", "formation_energy_with_spin_orbit_eV_per_atom": -0.523, "band_gap_with_spin_orbit_eV": 0.0, "states_at_fermi_level_with_spin_orbit_per_eV_per_atom": 0.52, "dimensions_of_bonding": 3, "is_polar": true, "nearest_neighbours_Å": {"Pt–Pt": 2.72, "Mo–Pt": 2.74, "Ta–Pt": 2.76}, "neighbours": {"Ta": "12 Pt at 2.76 to 2.82 Å [anticuboctahedron]", "Mo": "12 Pt at 2.74 to 2.81 Å [anticuboctahedron]", "Pt1": "8 Pt (2 at 2.72, 4 at 2.82 and 2 at 2.86 Å), 2 Mo at 2.74 Å and 2 Ta at 2.76 Å [anticuboctahedron]", "Pt2": "2 Ta at 2.76 Å, 2 Mo at 2.76 Å and 8 Pt (2 at 2.78, 4 at 2.82 and 2 at 2.84 Å) [anticuboctahedron]", "Pt3": "8 Pt at 2.72 to 2.86 Å, 2 Ta at 2.80 and 2.82 Å and 2 Mo at 2.80 Å [anticuboctahedron]", "Pt4": "8 Pt at 2.73 to 2.84 Å, 2 Mo at 2.78 and 2.81 Å and 2 Ta at 2.81 Å [anticuboctahedron]"}, "shortest_distances_of_other_pairs_Å": {"Ta–Mo": 3.91}, "lowest_mixture_of_other_formulas": [{"formula": "TaPt3", "space_group": "P2_1/m", "share_of_atoms": 0.4, "formation_energy_eV_per_atom": -0.769, "structure_is_from": "the Materials Project"}, {"formula": "MoPt2", "space_group": "Immm", "share_of_atoms": 0.375, "formation_energy_eV_per_atom": -0.387, "structure_is_from": "the Materials Project"}, {"formula": "TaPt8", "space_group": "I4/mmm", "share_of_atoms": 0.225, "formation_energy_eV_per_atom": -0.445, "structure_is_by_analogy": true}], "energy_above_that_mixture_meV_per_atom": 13}, "notes_on_the_results": {"notes": ["The relaxed crystal is itself among the listed phases, one built by analogy with a form of TaMoNi₆.", "No lower state came from starting with parallel or opposed spins."]}, "run_times": {"relaxation_and_ground_state": ["The learned potential PET-MAD, first guess at the structure, which DFT may not use (8 atoms): 11 s on 4 vCPUs (AMD EPYC).", "Our DFT code, r²SCAN single point, 6 runs (8 atoms): from 13 s (72 k-points, spin-polarised) to 32 s (756 k-points) on 4 vCPUs (AMD EPYC), summing to 2.4 min.", "Our DFT code, r²SCAN single point, 5 runs (16 atoms, 128 k-points, spin-polarised, light settings): 16 to 23 s each on 16 vCPUs (AMD EPYC), summing to 97 s.", "Our DFT code, r²SCAN relaxation (8 atoms, 300 k-points, 6 steps): 14 s on 16 vCPUs (AMD EPYC).", "Our DFT code, r²SCAN single point with band energies (8 atoms, 360 k-points, bands at 308 k-points): 20 s on 16 vCPUs (AMD EPYC).", "Our DFT code, r²SCAN single point with density of states (8 atoms, 192 k-points, 1,536-point k-mesh for the density of states): 12 s on 16 vCPUs (AMD EPYC).", "Our DFT code, r²SCAN+SOC single point with density of states (8 atoms, 192 k-points, 1,536-point k-mesh for the density of states): 36 s on 16 vCPUs (AMD EPYC).", "Together these used 58 vCPU-minutes."]}}